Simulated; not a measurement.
{"material": "amorphous SiO₂/largely crystalline HfO₂ with an oxide layer of 75% Y and 25% Mg", "family": "dipole layers between amorphous silica and largely crystalline hafnia", "design": {"dopant": "Mg", "codopant": "Y", "share": 75}, "added_cations_1e14_per_cm2": {"Mg": 1.81, "Y": 5.44}, "method": "Learned potentials made this structure. NEP89 quenched the two films, and PET-MAD relaxed them, and then, with every mass set to 25 u, melted the middle of the stack at 5000 K, held it at 3200 K for 4.5 ps, cooled it to 1400 K in 9 ps and then to 100 K, and relaxed it. r²SCAN at 500 eV (PAW, Γ point, dipole correction) then relaxed it for up to 12 steps, towards 0.12 eV/Å. Atoms tagged 0 stayed where the potentials put them, and those tagged 2 moved as one body. The undoped stacks' and crystalline oxides' values were calculated beforehand in the DFT code, with the same PAW files. A threshold shift is the vacuum step of a blank, which is the same stack with a layer of HfO₂, less this stack's.", "check_against_measurements": "This method missed its check: for six elements, differences between mean shifts were 0.32 V off, where 0.25 was allowed and predicting no change gives 0.44. That supports a large change's direction, and not its size. The other quantities are unchecked. Measured with Y alone, in other stacks: −0.14 V for 0.1 nm of its oxide, and −0.22 V for 0.7 nm (Zheng et al., IEEE Transactions on Electron Devices, 2022).", "limits": "There is no silicon channel, gate metal or fixed charge, and the layer was put at the interface by hand. The potentials have no explicit long-range electrostatics. PET-MAD's energies favour large dipoles more than r²SCAN's do, so it probably exaggerates differences between layers. The slab's free faces can set its gap. The melt's height is fixed by an assumed volume for each oxide, which the added thickness mostly repeats.", "note": "This is one small glass. Its step scatters from glass to glass by 0.6 to 1.2 V, depending on the layer, so only the mean of many is a prediction. A state's shares are as the DFT code divides it among the atoms, and another division would give other shares.", "zero_of_the_shifts": "The blank only adds HfO₂ to HfO₂, which should shift nothing, yet its vacuum step lies 0.26 ± 0.05 V from that of the stack with no layer, for an unknown cause. So the zero of these shifts is unsure by about that much, and those from the blank were mostly more negative than the measured ones.", "threshold_shift_of_all_cells_V": {"mean": -0.417, "standard_error": 0.074, "cells": 127, "mean_from_the_stack_with_no_layer": -0.151}, "r2SCAN": {"vacuum_step_hafnia_less_silica_eV": -1.128, "slab_gap_eV": 4.327, "highest_filled_state_shares": {"O": 0.94, "Si": 0.04, "Hf": 0.0, "Y": 0.0, "Mg": 0.01}, "lowest_empty_state_shares": {"O": 0.44, "Si": 0.0, "Hf": 0.55, "Y": 0.01, "Mg": 0.0}, "threshold_shift_V": -0.26, "largest_force_left_eV_per_angstrom": 0.115, "dopants": {"Mg": {"effective_coordination_number": 3.83, "oxygen_bond_angstrom": 1.939, "share_of_its_oxygens_on_Si": 0.62, "share_of_its_oxygens_on_Hf": 0.5}, "Y": {"effective_coordination_number": 4.92, "oxygen_bond_angstrom": 2.237, "share_of_its_oxygens_on_Si": 0.31, "share_of_its_oxygens_on_Hf": 0.77}}, "Si_O_Si_bridges": 42, "oxygens_on_one_Si": 12, "O_O_bonds": 0}, "structure_from_the_learned_potentials": {"cell_angstrom": [10.5, 10.5, 29.0], "elements": "O O O Si O O Si Si O O O O O O Si O O Si Si O O O Si O O Si Si Si Si O O O Si Si O O O O O O O O O Si O Si O O O O O O Si Si Si O Si O Si O Si O O Si O Si Si O O O O O O O Hf O O O Hf O O O Hf O O O O Hf Hf Hf O Hf Hf Hf O Hf Hf O Hf O Hf Hf O O O Hf Hf O O O O O Hf O O O Hf O O O Hf Hf O Hf O Hf Hf O O O O O O O O O Hf O O O O O O O O O O O Y Mg O O Y Y O O Mg O Y Y Y O O", "tags": "0010101110110011100001100000111101010111100011001100110001111111000011002121222112111212221121211121112122122111121222122221211111122211222212121111111111111111111", "positions_angstrom": [[1.993, 1.491, 9.028], [4.124, 2.274, 7.631], [2.338, 8.639, 12.379], [9.264, 4.665, 6.107], [0.757, 8.193, 10.318], [5.684, 2.677, 5.6], [4.836, 10.074, 9.703], [3.94, 4.069, 11.281], [8.565, 8.899, 10.24], [8.797, 4.752, 7.662], [0.07, 4.004, 11.668], [2.608, 4.828, 11.756], [2.145, 7.383, 8.092], [10.11, 0.345, 8.784], [6.75, 5.311, 10.981], [10.32, 8.764, 12.902], [3.641, 3.519, 9.812], [0.971, 0.713, 8.021], [4.201, 2.12, 6.026], [4.209, 0.537, 5.664], [8.827, 8.846, 6.117], [4.251, 2.839, 12.307], [8.664, 10.34, 9.388], [0.707, 1.694, 6.738], [6.186, 9.282, 6.096], [2.077, 8.446, 6.859], [9.853, 7.606, 6.427], [4.667, 9.713, 6.484], [5.005, 1.368, 12.12], [5.767, 3.165, 15.646], [7.8, 4.38, 11.89], [6.819, 4.779, 9.44], [0.854, 7.152, 9.056], [9.059, 3.424, 11.375], [7.365, 2.613, 7.731], [5.209, 5.066, 11.423], [4.688, 10.034, 8.073], [3.347, 9.756, 10.282], [0.742, 6.462, 12.295], [0.948, 5.687, 9.785], [1.467, 0.56, 11.823], [10.065, 7.369, 8.053], [2.804, 2.816, 5.453], [7.881, 3.848, 8.648], [5.189, 0.994, 10.516], [8.383, 5.907, 16.261], [1.689, 9.894, 7.464], [1.978, 3.761, 7.73], [9.113, 2.148, 12.391], [7.149, 6.85, 11.19], [3.549, 8.567, 6.183], [7.71, 10.076, 8.12], [2.752, 10.098, 11.754], [1.096, 5.216, 11.338], [2.926, 2.761, 8.598], [8.186, 3.61, 5.434], [1.425, 3.113, 6.344], [5.892, 8.961, 10.243], [0.897, 8.025, 11.93], [7.261, 9.191, 12.564], [7.221, 8.482, 11.078], [8.035, 0.898, 10.348], [6.339, 1.512, 12.992], [0.189, 9.013, 14.479], [9.304, 6.249, 5.69], [7.235, 2.443, 6.108], [7.643, 9.903, 6.509], [7.726, 0.898, 5.818], [8.922, 3.322, 9.786], [4.358, 5.445, 15.575], [0.268, 4.088, 5.774], [0.856, 7.983, 5.875], [8.031, 4.844, 23.514], [3.861, 8.221, 19.756], [1.487, 3.092, 23.137], [6.52, 5.163, 19.361], [8.029, 1.345, 23.509], [0.015, 10.093, 21.752], [9.402, 8.342, 22.039], [6.554, 8.677, 19.333], [1.068, 9.972, 17.538], [0.013, 3.094, 21.75], [2.461, 10.265, 19.42], [9.355, 5.002, 15.341], [1.308, 6.845, 17.742], [2.738, 10.1, 21.554], [9.177, 1.471, 19.912], [1.488, 10.093, 23.14], [1.488, 6.591, 23.133], [6.738, 6.592, 23.141], [4.74, 3.225, 18.007], [0.107, 3.082, 19.309], [4.154, 8.344, 22.036], [7.835, 10.256, 19.424], [2.782, 8.344, 23.506], [7.552, 6.859, 19.235], [2.541, 6.52, 19.448], [9.135, 8.255, 19.885], [6.734, 3.092, 23.138], [1.336, 8.465, 19.7], [5.691, 1.339, 16.765], [0.541, 1.653, 13.27], [0.339, 1.343, 23.566], [9.292, 9.308, 15.23], [2.782, 4.842, 23.504], [9.401, 1.343, 22.038], [4.911, 8.395, 17.886], [5.59, 8.346, 23.566], [5.264, 3.091, 21.748], [6.726, 1.247, 18.619], [6.278, 6.927, 17.573], [7.548, 1.25, 15.827], [2.572, 6.508, 16.147], [2.74, 6.594, 21.55], [3.767, 10.186, 17.945], [5.266, 6.594, 21.751], [4.149, 1.342, 22.038], [0.341, 4.845, 23.563], [1.971, 4.62, 15.869], [7.989, 10.093, 21.555], [6.737, 10.093, 23.138], [9.4, 4.843, 22.039], [8.032, 8.343, 23.511], [3.262, 3.094, 19.424], [0.341, 8.34, 23.564], [10.458, 8.337, 18.257], [5.462, 5.016, 17.189], [3.882, 4.928, 20.027], [1.238, 8.001, 15.173], [10.074, 2.79, 17.467], [3.805, 6.363, 17.878], [7.988, 6.593, 21.555], [0.016, 6.592, 21.744], [5.59, 4.842, 23.563], [1.616, 4.396, 19.15], [8.959, 6.75, 17.618], [4.153, 4.842, 22.034], [5.588, 1.342, 23.564], [2.735, 3.088, 21.551], [2.78, 1.344, 23.514], [1.622, 1.668, 19.272], [7.986, 3.096, 21.554], [8.936, 9.794, 17.886], [5.268, 10.094, 21.745], [3.802, 8.191, 16.101], [7.582, 6.898, 15.267], [3.982, 1.284, 20.012], [9.868, 2.282, 14.859], [7.178, 8.904, 14.925], [0.25, 3.803, 15.838], [9.262, 4.525, 19.869], [7.454, 4.644, 16.852], [7.75, 3.132, 14.739], [2.732, 10.036, 15.962], [3.875, 1.37, 15.775], [5.943, 9.749, 16.558], [7.8, 0.607, 12.151], [3.96, 0.228, 12.687], [7.405, 3.272, 19.442], [3.614, 3.404, 14.889], [9.706, 0.789, 16.49], [0.893, 0.039, 14.598], [1.861, 2.832, 13.784]]}, "structure_after_r2SCAN": {"cell_angstrom": [10.5, 10.5, 29.0], "elements": "O O O Si O O Si Si O O O O O O Si O O Si Si O O O Si O O Si Si Si Si O O O Si Si O O O O O O O O O Si O Si O O O O O O Si Si Si O Si O Si O Si O O Si O Si Si O O O O O O O Hf O O O Hf O O O Hf O O O O Hf Hf Hf O Hf Hf Hf O Hf Hf O Hf O Hf Hf O O O Hf Hf O O O O O Hf O O O Hf O O O Hf Hf O Hf O Hf Hf O O O O O O O O O Hf O O O O O O O O O O O Y Mg O O Y Y O O Mg O Y Y Y O O", "tags": "0010101110110011100001100000111101010111100011001100110001111111000011002121222112111212221121211121112122122111121222122221211111122211222212121111111111111111111", "positions_angstrom": [[1.993, 1.491, 9.028], [4.124, 2.274, 7.631], [2.249, 8.676, 12.398], [9.264, 4.665, 6.107], [0.75, 8.211, 10.287], [5.684, 2.677, 5.6], [4.796, 10.066, 9.695], [3.898, 4.09, 11.271], [8.548, 8.904, 10.225], [8.797, 4.752, 7.662], [0.01, 4.059, 11.654], [2.576, 4.861, 11.761], [2.145, 7.383, 8.092], [10.11, 0.345, 8.784], [6.708, 5.325, 10.947], [10.165, 8.808, 12.746], [3.618, 3.535, 9.807], [0.971, 0.713, 8.021], [4.201, 2.12, 6.026], [4.209, 0.537, 5.664], [8.827, 8.846, 6.117], [4.168, 2.842, 12.284], [8.657, 10.348, 9.382], [0.707, 1.694, 6.738], [6.186, 9.282, 6.096], [2.077, 8.446, 6.859], [9.853, 7.606, 6.427], [4.667, 9.713, 6.484], [4.926, 1.374, 12.102], [5.508, 3.178, 15.491], [7.748, 4.403, 11.86], [6.795, 4.773, 9.414], [0.854, 7.152, 9.056], [9.018, 3.47, 11.352], [7.365, 2.613, 7.731], [5.174, 5.072, 11.404], [4.688, 10.034, 8.073], [3.317, 9.719, 10.278], [0.701, 6.498, 12.29], [0.939, 5.694, 9.784], [1.41, 0.573, 11.742], [10.065, 7.369, 8.053], [2.804, 2.816, 5.453], [7.881, 3.848, 8.648], [5.126, 0.991, 10.507], [8.19, 5.953, 15.951], [1.689, 9.894, 7.464], [1.978, 3.761, 7.73], [9.038, 2.156, 12.286], [7.112, 6.86, 11.135], [3.549, 8.567, 6.183], [7.71, 10.076, 8.12], [2.684, 10.105, 11.722], [1.061, 5.248, 11.345], [2.926, 2.761, 8.598], [8.186, 3.61, 5.434], [1.425, 3.113, 6.344], [5.86, 8.946, 10.18], [0.826, 8.058, 11.897], [7.145, 9.225, 12.487], [7.182, 8.49, 11.023], [7.971, 0.903, 10.303], [6.264, 1.527, 12.963], [-0.062, 9.046, 14.341], [9.304, 6.249, 5.69], [7.235, 2.443, 6.108], [7.643, 9.903, 6.509], [7.726, 0.898, 5.818], [8.918, 3.329, 9.77], [4.091, 5.472, 15.315], [0.268, 4.088, 5.774], [0.856, 7.983, 5.875], [7.618, 4.818, 23.285], [3.522, 8.173, 19.541], [1.073, 3.066, 22.909], [6.18, 5.142, 18.982], [7.615, 1.319, 23.281], [-0.398, 10.067, 21.524], [8.988, 8.316, 21.81], [6.229, 8.63, 19.097], [0.769, 9.972, 17.355], [-0.4, 3.068, 21.522], [2.081, 10.268, 19.184], [9.202, 5.03, 15.099], [1.036, 6.845, 17.538], [2.325, 10.074, 21.326], [8.794, 1.455, 19.68], [1.074, 10.067, 22.911], [1.074, 6.565, 22.905], [6.325, 6.566, 22.913], [4.447, 3.206, 17.807], [-0.268, 3.116, 19.122], [3.74, 8.318, 21.807], [7.503, 10.21, 19.204], [2.368, 8.319, 23.277], [7.256, 6.826, 18.946], [2.224, 6.482, 19.219], [8.781, 8.214, 19.652], [6.321, 3.066, 22.91], [0.978, 8.461, 19.51], [5.408, 1.36, 16.609], [0.394, 1.639, 13.162], [-0.075, 1.318, 23.337], [9.032, 9.399, 15.034], [2.368, 4.816, 23.276], [8.988, 1.317, 21.81], [4.602, 8.375, 17.706], [5.177, 8.32, 23.338], [4.85, 3.066, 21.519], [6.333, 1.19, 18.488], [6.013, 6.961, 17.253], [7.323, 1.326, 15.805], [2.311, 6.485, 15.943], [2.327, 6.568, 21.321], [3.441, 10.134, 17.767], [4.853, 6.568, 21.523], [3.735, 1.316, 21.81], [-0.073, 4.819, 23.335], [1.765, 4.554, 15.815], [7.576, 10.067, 21.326], [6.323, 10.067, 22.91], [8.986, 4.817, 21.81], [7.618, 8.317, 23.283], [2.894, 3.083, 19.175], [-0.073, 8.314, 23.336], [10.163, 8.323, 18.045], [5.206, 5.023, 16.934], [3.536, 4.889, 19.797], [0.929, 7.988, 15.04], [9.688, 2.865, 17.291], [3.534, 6.312, 17.664], [7.575, 6.567, 21.327], [-0.398, 6.566, 21.516], [5.176, 4.817, 23.334], [1.242, 4.415, 18.966], [8.695, 6.753, 17.352], [3.739, 4.816, 21.805], [5.174, 1.316, 23.336], [2.321, 3.062, 21.322], [2.367, 1.318, 23.285], [1.235, 1.681, 19.006], [7.572, 3.07, 21.326], [8.616, 9.762, 17.672], [4.854, 10.068, 21.517], [3.534, 8.156, 15.904], [7.443, 6.947, 14.938], [3.579, 1.279, 19.779], [9.688, 2.255, 14.733], [6.914, 8.931, 14.786], [0.022, 3.807, 15.697], [8.839, 4.531, 19.656], [7.193, 4.722, 16.46], [7.548, 3.161, 14.664], [2.509, 10.016, 15.767], [3.598, 1.367, 15.62], [5.615, 9.79, 16.362], [7.721, 0.629, 12.107], [3.888, 0.234, 12.667], [6.986, 3.209, 19.262], [3.375, 3.398, 14.751], [9.466, 0.814, 16.386], [0.702, 0.034, 14.47], [1.655, 2.891, 13.611]]}, "run_times": ["melt and quench of 2 cells with the learned potential PET-MAD, 64 runs (163 atoms): 2,088 to 6,359 s each on 4 vCPUs (AMD EPYC, Intel Xeon).", "r²SCAN relaxation, 127 runs (163 atoms): 118 to 863 s each on 16 vCPUs (AMD EPYC, Intel Xeon).", "HSE06 single point, 4 runs (163 atoms): 732 to 803 s each on 16 vCPUs (AMD EPYC, Intel Xeon)."]}